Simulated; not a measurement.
{"formula": "YMn2Si", "space_group": "R3m", "property": "Bader charges", "method": {"name": "r²SCAN, with Bader's analysis of the density", "program": "our DFT code", "known_error": "In our tests on over 100 crystals, our DFT code's and VASP's mean charges of an element differed by 0.01 e in the median, and by about 0.3 e at most, in perchlorates, where our DFT code's match a calculation with all the electrons."}, "notes": ["Sites are numbered by element in the order of the structure's list, and are given only where an element's atoms differ by 0.05 e or more.", "A Bader charge is not an oxidation state: in a salt it's usually smaller, and in an alloy it also counts how the atoms share the space.", "Our own script averages the atoms' charges, and gives any maximum of the density on a bond between two like atoms of a non-metal or metalloid to those atoms.", "Electrons between the atoms, as in an electride, count as an atom's unless the density has a maximum there.", "The remaining notes are on the crystal's structure and ground state.", "r²SCAN can give a metal moments that are too large, or that the real one lacks, and can choose the wrong order.", "r²SCAN's large moments on Mn made several metals' volumes over 5% too large in our tests."], "values": {"mean_charges_e": {"Y": 1.64, "Mn": -0.16, "Si": -1.31}, "charges_of_unlike_sites_e": {"Mn1": -0.26, "Mn2": -0.07}, "mean_basin_volumes_Å3": {"Y": 16.7, "Mn": 17.1, "Si": 23.0}}, "structure": {"cell": {"a": 4.106, "c": 15.185}, "sites": [["Y", "3a", 0, 0, 0], ["Mn", "3a", 0, 0, 0.2011], ["Mn", "3a", 0, 0, 0.5034], ["Si", "3a", 0, 0, 0.7906]], "relaxed_in": "r²SCAN", "starting_structure": "a calculated one from the Alexandria database"}, "ground_state": {"method": "r²SCAN", "program": "our DFT code", "energy_above_hull_meV_per_atom": 102, "magnetic_order": "antiferromagnetic"}, "run_times": {"this_property": ["Our DFT code, r²SCAN single point with Bader charges (8 atoms, 722 k-points, spin-polarised): 29 s on 16 vCPUs (AMD EPYC)."]}}